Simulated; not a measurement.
{"formula": "NiPd6Zn", "space_group": "P4/mmm", "property": "magnetic ground state among collinear orders", "method": {"name": "r²SCAN", "program": "dft", "known_error": "On metals of V to Ni other than oxides and halides in our tests, it told rightly whether a magnet has a net moment or is an antiferromagnet in 82 of 96, made strong magnets' net moments 14% too large on average, and gave moments to 13 of 22 that have no magnetic order. Its competing phases and elements may have used any of our builds. Put on one zero, their energies agreed within 0.13 meV per atom in nine of ten, but about one magnetic run in fifty ended in another state."}, "notes": ["The moments are spins alone, and a site's is that within a sphere whose radius is about 0.4 of its atom's shortest bond.", "A label such as Pd1 counts that element's sites, in the structure's order.", "Moments that are too large can reverse the polarisation's sign, as they do in iron.", "In our tests r²SCAN made most magnetic metals' net moments too large, a few by over half. A weak moment can be several times too large, and even a large one may not be real."], "caution": "Some of these results are doubtful; see the notes after them.", "values": {"magnetic_order": "ferromagnetic", "kind_of_order_is_decided_in_this_method": true, "net_moment_μB_per_formula_unit": 2.15, "magnetisation_T": 0.22, "site_moments_μB": {"Ni": 1.13, "Pd1": 0.22, "Pd2": 0.14, "Pd3": 0.2}, "spin_polarisation_at_fermi_level_percent": -27, "list_of_orders": [{"order": "parallel spins", "energy_meV_per_magnetic_atom": 0}, {"order": "spins opposed in none of the Ni–Ni pairs at 3.86 Å and half at 7.66 Å", "energy_meV_per_magnetic_atom": 17.6}, {"order": "spins opposed in all of the Ni–Ni pairs at 3.86 Å and none at 7.66 Å", "energy_meV_per_magnetic_atom": 21}, {"order": "spins opposed in none of the Ni–Ni pairs at 3.86 Å and all at 7.66 Å", "energy_meV_per_magnetic_atom": 29}]}, "structure": {"cell": {"a": 3.858, "c": 7.688}, "sites": [["Ni", "1a", 0, 0, 0], ["Pd", "1c", 0.5, 0.5, 0], ["Pd", "1d", 0.5, 0.5, 0.5], ["Pd", "4i", 0, 0.5, 0.2469], ["Zn", "1b", 0, 0, 0.5]], "relaxed_in": "r²SCAN", "starting_structure": "a calculated one from the Alexandria database"}, "ground_state": {"method": "r²SCAN", "program": "dft", "energy_above_hull_meV_per_atom": 39}, "notes_on_the_results": {"notes": ["By their coarse meshes of k-points, the list's energies can be several meV off.", "The polarisation is averaged over about 0.1 eV, and is negative since it favours the minority spin.", "This is the lowest state found from ten collinear starts. The list's distances and energies, per Ni, are from rougher runs with fewer k-points, on the structure relaxed from parallel spins. With the two compared states relaxed and with the full k-points, the best other state lies 7.4 meV per Ni higher. The best other state turns over less often than the simplest orders do, as with two layers up and two down, or unevenly, as with one spin in four. The list leaves out further states, from +30 up.", "In its magnetic order, a distortion shifts atoms by up to 0.02 Å, which is averaged out in the structure that is given.", "The search for the ground state has two passes, and its times and messages cover both. That descent is used where it ends clearly lower. The competing phases had no such descent, so a magnetic one may have a lower state too, which would raise the crystal against it. Other runs, those with parallel spins too, may have ended in higher fillings of the orbitals with no warning, so the differences between the magnetic orders can be off either way.", "The filling of the orbitals can lower the symmetry, and so split sites and k-points that would be equivalent. The space group, polarity and names of k-points here are those of the structure with any slight distortion averaged out. To within 0.01 Å, the relaxed atoms themselves have the space group P2/m."]}}